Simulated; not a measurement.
{"formula": "Ca3BN2I3", "space_group": "R32", "property": "spin–orbit splittings at the band edges", "method": {"name": "r²SCAN with spin–orbit coupling", "program": "dft", "known_error": "In our tests on 11 semiconductors with no atom heavier than tellurium, r²SCAN's split-off energies were typically 5% under the measured ones (in Carrier and Wei, arXiv:cond-mat/0403409), while its gaps are usually too narrow, and its spin splittings have had only one test against measurement (Sakano et al., arXiv:1205.3005)."}, "notes": ["The bands, and so the gap, were made self-consistent with spin–orbit coupling, with no atom moved.", "Coordinates of k are in the reciprocal axes of the conventional cell.", "The remaining notes are on the crystal's structure and ground state.", "The gap in r²SCAN+rVV10 is typically 20 to 30% too narrow, by our tests."], "values": {"r²SCAN_gap_without_the_coupling_eV": 4.14, "r²SCAN_gap_with_the_coupling_eV": 4.11, "valence_top_at": "near k = (1, 0, 0.12)", "conduction_bottom_at": "Γ", "valence_spin_splitting_meV": 31, "conduction_spin_splitting_meV": 0, "conduction_spin_splitting_coefficient_α_eV_Å": "under 0.05"}, "structure": {"cell": {"a": 16.615, "c": 12.334}, "sites": [["Ca", "9d", 0.5141, 0, 0], ["Ca", "9d", 0.7227, 0, 0], ["Ca", "18f", 0.0646, 0.9117, 0.6777], ["B", "3b", 0, 0, 0.5], ["B", "9e", 0.7644, 0, 0.5], ["N", "6c", 0, 0, 0.391], ["N", "18f", 0.0015, 0.7639, 0.3919], ["I", "9e", 0.2291, 0, 0.5], ["I", "9e", 0.4999, 0, 0.5], ["I", "18f", 0.084, 0.1791, 0.1477]], "relaxed_in": "r²SCAN+rVV10", "starting_structure": "a calculated one from the Materials Project"}, "ground_state": {"method": "r²SCAN+rVV10", "program": "dft", "energy_above_hull_meV_per_atom": 0, "magnetic_order": "none"}, "notes_on_the_results": {"notes": ["Without the coupling, neither edge is a threefold level that lies clear of the other bands, so no split-off energy is given.", "Spins at the valence edge: the band's two branches lie 31 meV apart, with their spins along [0 0 1]. The edge is a valley away from the k-points at which time reversal makes them meet, so it has no linear coefficient. Of such points the band comes nearest to the edge at the zone-boundary point k = (0.5, 0.5, 0), 40 meV lower, near which its branches part by 2αk, with α of 0.09 eV Å roughly along [1 −1 0], under 0.05 along [1 1 0], and next to nothing at right angles to both.", "Spins at the conduction edge: the band's two branches lie within 1 meV of each other. Near Γ they have no splitting that is linear in k, or one with a coefficient under 0.05 eV Å. The fit gives about 0.005, which is too small to be resolved here."]}, "run_times": {"this_property": ["r²SCAN single point (36 atoms, 3×3×3 k-mesh): 79 s on 4 vCPUs (Intel Xeon).", "r²SCAN single point (36 atoms, 54 k-points): 35 s on 16 vCPUs (AMD EPYC).", "r²SCAN single point with band energies, 3 runs (36 atoms, 3×3×3 k-mesh): from 20 s (bands at 6 k-points) to 45 s (bands at 21 k-points) on 16 vCPUs (AMD EPYC), summing to 97 s.", "r²SCAN+SOC single point with band energies (36 atoms, 3×3×3 k-mesh, with a search for the band edges over many further k-points): 3.2 min on 16 vCPUs (AMD EPYC).", "Together these used 92 vCPU-minutes."]}}